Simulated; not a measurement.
{"material": "TiAl(101) on LaAlO₃(10−10) (rhombohedral perovskite structure)", "family": "metal films on oxides and halides", "design": {"metal": "TiAl(101)", "substrate": "LaAlO3(10-10)"}, "interface": "TiAl(101) on LaAlO₃(10−10) (rhombohedral perovskite structure)", "metal_structure": "L1₀", "model": "A clean film on a clean face, at 0 K. It is strained to a common cell with at least six of its atoms to a layer, and never to a smaller one or a multiple of that, even where the two lattices match, so it usually meets the face at many different sites. The work of adhesion is the work to part them, or twice the metal's surface energy if that is less. The contact angle follows from it by the Young–Dupré equation.", "method": "r²SCAN+rVV10 with PAW at 450 eV, in the DFT code. The learned potential PET-MAD searched for the face's reconstruction and the film's placing, and DFT relaxed the lowest that it found, with the ceramic's lower half held and the film's outer layers rigid. There is no dipole correction. Each material's crystal and surface energy, and an insulator's band edges, were calculated once beforehand, and aren't among this design's timed runs.", "check_against_measurements": {"summary": "The work of adhesion was compared with published wetting, mostly read at second hand (Harding 1970, Ogino 1973, Li 1992, Gladkikh 2015, and others). Nearly all is of liquid drops, whose works were divided by 0.78, the median ratio of the liquids' measured tensions to the calculated surface energies. On 46 pairs, changes were 0.73 J/m² off, against 0.84 for predicting none, but changes of substrate alone were no better than predicting none, and Fe, Co and Ni on silica came out about 1 J/m² too low. So the least change is supported only for a change of metal. A single contact angle, fitted to all pairs, does better, at 0.60. Pairs that reacted in the laboratory were left out, though some are allowed here, such as Ti on MgO. The angle was not scored, and the height and the barrier are unchecked. Three pairs that were found later, on Y₂O₃ and BaTiO₃, were missed by 0.4 to 0.6 J/m², and leave those figures nearly as they are. Only 16 of the listed crystals were compared, so the rest are unchecked, as are films of Sb, Bi and compounds.", "properties": {"work of adhesion": {"bar": "missed, with an error in a change of 0.73 J/m² where at most 0.45 was allowed, and 73% of signs right where 80% were needed", "least_change_taken_as_resolved": "0.8 J/m²"}}, "failed": {"a work of adhesion's change between two substrates": "an error in a change of 0.68 J/m², against a bar of 0.45 and 0.60 for predicting no change"}}, "warnings": ["The film is perfectly ordered, and none of its elements is let gather at a face. Its contact angle is only formal."], "work_of_adhesion_J_per_m2": 1.54, "work_to_part_J_per_m2": 1.54, "work_to_part_before_sides_relax_J_per_m2": 3.26, "work_to_part_by_PET_MAD_J_per_m2": 1.12, "given_back_as_sides_relax_J_per_m2": {"film": 0.6, "ceramic": 1.12}, "contact_angle_degrees": 104, "metal_surface_energy_J_per_m2": 2.05, "ceramic_surface_energy_mean_of_both_faces_J_per_m2": 1.86, "first_layer_above_highest_ceramic_atom_angstrom": 1.34, "first_layer_to_nearest_ceramic_atom": {"Al–O": {"least_angstrom": 1.9, "mean_angstrom": 2.9, "film_atoms": 10, "film_atoms_near_the_least": 2, "near_means_within_angstrom": 0.35}, "Al–La": {"least_angstrom": 3.11, "mean_angstrom": 3.51, "film_atoms": 10, "film_atoms_near_the_least": 5, "near_means_within_angstrom": 0.35}, "Al–Al": {"least_angstrom": 2.73, "mean_angstrom": 3.45, "film_atoms": 10, "film_atoms_near_the_least": 3, "near_means_within_angstrom": 0.35}, "Ti–O": {"least_angstrom": 1.99, "mean_angstrom": 2.29, "film_atoms": 10, "film_atoms_near_the_least": 9, "near_means_within_angstrom": 0.35}, "Ti–La": {"least_angstrom": 2.86, "mean_angstrom": 3.42, "film_atoms": 10, "film_atoms_near_the_least": 3, "near_means_within_angstrom": 0.35}, "Ti–Al": {"least_angstrom": 2.72, "mean_angstrom": 3.33, "film_atoms": 10, "film_atoms_near_the_least": 4, "near_means_within_angstrom": 0.35}}, "in_the_top_angstrom_of_a_cell_of_the_bare_face": "2 O and 2 La", "area_angstrom2": 140.0, "film_principal_strains": [0.0604, -0.0462], "angle_as_laid_between_film_shortest_in_plane_bond_and_face_shortest_repeat_degrees": 0.0, "k_mesh": [5, 1, 1], "electron_barrier_with_HSE06_edges_eV": 1.31, "ceramic_HSE06_gap_on_its_mesh_eV": 5.29, "barrier_range_over_the_middle_atoms_eV": 0.82, "barrier_definition": "The bulk's HSE06 conduction edge, lined up on the electrostatic potential at the slab's middle atoms, less the slab's r²SCAN+rVV10 Fermi level. The range is the span of those atoms' line-ups. That span is between single sites of a thin, relaxed slab, and isn't the mean's error. In 173 test designs the innermost atoms alone moved the mean by at most about 0.25 eV.", "bulk_HSE06_and_r2SCAN_edges_seconds_on_16_CPUs": 36, "crystals": ["LaAlO₃ is indexed in R-3c, with a = 5.353 Å, c = 13.077 Å, as DFT relaxed it. It started from the Crystallography Open Database's entry 1521190, which PET-MAD relaxed first.", "TiAl is indexed in P4/mmm, with a = 2.806 Å, c = 4.057 Å, as DFT relaxed it. It started from the Materials Project's entry mp-1953, which PET-MAD relaxed first."], "structure_relaxed_by_PET_MAD": {"cell_angstrom": [[-2.028, 4.954, 0.0], [-24.205, -9.908, 0.0], [0.0, 0.0, 29.164]], "elements": ["O", "O", "O", "O", "O", "O", "La", "La", "La", "La", "Al", "Al", "Al", "Al", "O", "O", "O", "O", "O", "O", "O", "O", "O", "O", "O", "O", "La", "La", "La", "La", "Al", "Al", "Al", "Al", "O", "O", "O", "O", "O", "O", "O", "O", "O", "O", "O", "O", "La", "La", "La", "La", "Al", "Al", "Al", "Al", "O", "O", "O", "O", "O", "O", "O", "O", "O", "O", "O", "O", "La", "La", "La", "La", "Al", "Al", "Al", "Al", "O", "O", "O", "O", "O", "O", "O", "O", "O", "O", "O", "O", "La", "La", "La", "La", "Al", "Al", "Al", "Al", "O", "O", "O", "O", "O", "O", "O", "O", "O", "O", "O", "O", "La", "La", "La", "La", "Al", "Al", "Al", "Al", "O", "O", "O", "O", "O", "O", "Ti", "Ti", "Ti", "Ti", "Ti", "Ti", "Ti", "Ti", "Ti", "Ti", "Al", "Al", "Al", "Al", "Al", "Al", "Al", "Al", "Al", "Al", "Ti", "Ti", "Ti", "Ti", "Ti", "Ti", "Ti", "Ti", "Ti", "Ti", "Al", "Al", "Al", "Al", "Al", "Al", "Al", "Al", "Al", "Al", "Ti", "Ti", "Ti", "Ti", "Ti", "Ti", "Ti", "Ti", "Ti", "Ti", "Al", "Al", "Al", "Al", "Al", "Al", "Al", "Al", "Al", "Al", "Ti", "Ti", "Ti", "Ti", "Ti", "Ti", "Ti", "Ti", "Ti", "Ti", "Al", "Al", "Al", "Al", "Al", "Al", "Al", "Al", "Al", "Al"], "positions_angstrom": [[-9.143, -3.412, 5.501], [-21.245, -8.366, 5.501], [-4.887, 3.45, 5.5], [-16.99, -1.504, 5.5], [-2.165, 1.704, 6.619], [-14.267, -3.25, 6.619], [-9.204, 1.975, 6.414], [-21.306, -2.979, 6.414], [-1.154, -0.43, 6.414], [-13.257, -5.385, 6.414], [-4.099, -1.662, 6.667], [-16.202, -6.616, 6.667], [-12.167, 0.79, 6.666], [-24.27, -4.164, 6.666], [-8.427, -0.256, 6.62], [-20.53, -5.211, 6.62], [-12.676, -0.862, 6.94], [-24.778, -5.816, 6.94], [-5.618, -0.837, 6.94], [-17.72, -5.791, 6.94], [-6.52, 1.701, 7.312], [-18.623, -3.254, 7.312], [-11.534, -3.302, 7.31], [-23.637, -8.256, 7.31], [-11.018, 1.032, 8.05], [-23.121, -3.922, 8.05], [-4.028, 1.285, 8.011], [-16.13, -3.669, 8.011], [-10.05, -1.262, 8.011], [-22.152, -6.216, 8.011], [-1.026, 2.49, 7.869], [-13.128, -2.465, 7.869], [-7.066, -0.016, 7.87], [-19.168, -4.97, 7.87], [-3.108, -1.03, 8.05], [-15.211, -5.984, 8.05], [-7.554, -1.738, 8.636], [-19.656, -6.692, 8.636], [-2.582, 3.373, 8.636], [-14.684, -1.581, 8.636], [-1.46, 0.888, 8.992], [-13.562, -4.066, 8.992], [-8.498, 0.82, 8.993], [-20.601, -4.134, 8.993], [-5.961, 0.223, 9.473], [-18.064, -4.731, 9.473], [-11.146, -4.558, 9.594], [-23.248, -9.512, 9.594], [-7.12, 2.866, 9.595], [-19.222, -2.089, 9.595], [-10.082, 1.654, 9.596], [-22.185, -3.3, 9.596], [-2.006, -0.817, 9.596], [-14.108, -5.771, 9.596], [-12.173, -1.861, 9.473], [-24.276, -6.816, 9.473], [-4.518, 2.408, 10.194], [-16.621, -2.546, 10.194], [-9.612, -2.408, 10.194], [-21.715, -7.362, 10.194], [-10.583, 0.059, 10.51], [-22.66, -4.891, 10.532], [-3.462, -0.008, 10.477], [-15.576, -4.962, 10.558], [-2.989, 4.386, 11.139], [-15.142, -0.583, 11.226], [-8.018, -0.409, 10.992], [-20.178, -5.374, 11.039], [-2.016, 2.074, 11.03], [-14.068, -2.846, 10.993], [-5.035, 0.814, 11.038], [-17.175, -4.153, 11.04], [-11.11, -1.643, 11.038], [-23.226, -6.599, 11.06], [-7.112, -2.74, 11.116], [-19.198, -7.685, 11.114], [-11.595, -3.34, 11.615], [-23.743, -8.296, 11.755], [-6.596, 1.622, 11.71], [-18.676, -3.3, 11.809], [-5.482, -0.827, 11.902], [-17.595, -5.745, 11.988], [-12.629, -0.897, 11.944], [-24.701, -5.784, 11.922], [-10.063, -1.405, 12.759], [-22.246, -6.406, 12.796], [-2.992, -1.194, 12.64], [-15.124, -6.115, 12.772], [-11.077, 1.236, 12.661], [-23.216, -3.74, 12.714], [-26.267, -5.002, 12.713], [-14.126, 0.115, 12.697], [-6.032, -2.489, 12.675], [-18.236, -7.44, 12.719], [-4.148, 1.388, 12.709], [-16.252, -3.552, 13.028], [-8.532, 0.786, 13.275], [-20.795, -4.208, 13.292], [-1.572, 0.843, 13.333], [-13.598, -3.755, 13.217], [-2.504, 3.272, 13.492], [-14.773, -1.333, 13.833], [-7.497, -1.628, 13.455], [-19.737, -6.579, 13.406], [-6.739, 2.776, 14.118], [-19.222, -2.21, 14.281], [-12.041, -2.014, 14.086], [-24.314, -7.107, 13.999], [-6.054, 0.396, 13.983], [-18.287, -4.565, 14.067], [-8.929, -0.761, 14.057], [-21.174, -5.765, 14.179], [-3.017, 1.644, 14.174], [-14.971, -3.164, 14.275], [-10.948, -4.202, 13.972], [-23.09, -9.38, 14.169], [-3.691, 0.085, 14.952], [-14.732, -4.699, 15.336], [-10.216, -0.214, 15.215], [-22.729, -5.37, 15.248], [-24.745, -4.419, 16.114], [-19.772, -2.45, 16.221], [-15.032, -0.835, 15.888], [-10.347, 1.236, 16.672], [-30.116, -6.665, 15.912], [-25.631, -1.922, 16.876], [-20.921, -0.074, 16.942], [-16.156, 1.73, 16.877], [-11.409, 3.75, 16.818], [-30.633, -4.045, 16.688], [-22.732, -2.286, 16.689], [-17.979, -0.352, 16.726], [-13.248, 1.501, 16.822], [-8.518, 3.532, 16.804], [-27.422, -4.082, 16.759], [-21.646, -4.699, 16.689], [-16.949, -2.832, 16.729], [-12.391, -0.99, 17.022], [-7.36, 1.074, 16.885], [-26.601, -6.703, 16.672], [-21.288, -3.135, 18.976], [-16.478, -1.198, 18.96], [-11.69, 0.747, 19.061], [-6.764, 2.784, 18.979], [-26.119, -5.096, 18.975], [-22.421, -0.711, 19.037], [-17.617, 1.216, 19.069], [-12.774, 3.197, 19.091], [-7.822, 5.231, 19.086], [-27.194, -2.634, 19.09], [-24.244, -2.908, 18.994], [-19.454, -0.964, 19.046], [-14.629, 0.964, 19.053], [-9.808, 2.968, 19.036], [-29.081, -4.888, 18.899], [-23.247, -5.344, 19.015], [-18.437, -3.4, 19.029], [-13.679, -1.537, 19.136], [-8.794, 0.496, 19.038], [-28.08, -7.368, 18.967], [-22.862, -3.802, 21.356], [-18.021, -1.821, 21.356], [-13.18, 0.161, 21.356], [-8.339, 2.142, 21.356], [-27.703, -5.784, 21.356], [-23.876, -1.326, 21.356], [-19.035, 0.656, 21.356], [-14.194, 2.638, 21.356], [-9.353, 4.62, 21.356], [-28.717, -3.307, 21.356], [-25.79, -3.555, 21.356], [-20.948, -1.573, 21.356], [-16.108, 0.409, 21.356], [-11.267, 2.39, 21.356], [-30.63, -5.536, 21.356], [-24.776, -6.032, 21.356], [-19.934, -4.05, 21.356], [-15.094, -2.068, 21.356], [-10.253, -0.087, 21.356], [-29.616, -8.014, 21.356], [-24.429, -4.444, 23.664], [-19.588, -2.462, 23.664], [-14.747, -0.48, 23.664], [-9.906, 1.501, 23.664], [-29.27, -6.426, 23.664], [-25.443, -1.967, 23.664], [-20.602, 0.015, 23.664], [-15.761, 1.997, 23.664], [-10.92, 3.978, 23.664], [-30.284, -3.948, 23.664], [-22.515, -2.214, 23.664], [-17.674, -0.233, 23.664], [-12.833, 1.749, 23.664], [-7.992, 3.731, 23.664], [-27.356, -4.196, 23.664], [-21.501, -4.692, 23.664], [-16.66, -2.71, 23.664], [-11.819, -0.728, 23.664], [-6.978, 1.254, 23.664], [-26.342, -6.673, 23.664]]}, "structure_relaxed_by_DFT": {"cell_angstrom": [[-2.028, 4.954, 0.0], [-24.205, -9.908, 0.0], [0.0, 0.0, 29.164]], "elements": ["O", "O", "O", "O", "O", "O", "La", "La", "La", "La", "Al", "Al", "Al", "Al", "O", "O", "O", "O", "O", "O", "O", "O", "O", "O", "O", "O", "La", "La", "La", "La", "Al", "Al", "Al", "Al", "O", "O", "O", "O", "O", "O", "O", "O", "O", "O", "O", "O", "La", "La", "La", "La", "Al", "Al", "Al", "Al", "O", "O", "O", "O", "O", "O", "O", "O", "O", "O", "O", "O", "La", "La", "La", "La", "Al", "Al", "Al", "Al", "O", "O", "O", "O", "O", "O", "O", "O", "O", "O", "O", "O", "La", "La", "La", "La", "Al", "Al", "Al", "Al", "O", "O", "O", "O", "O", "O", "O", "O", "O", "O", "O", "O", "La", "La", "La", "La", "Al", "Al", "Al", "Al", "O", "O", "O", "O", "O", "O", "Ti", "Ti", "Ti", "Ti", "Ti", "Ti", "Ti", "Ti", "Ti", "Ti", "Al", "Al", "Al", "Al", "Al", "Al", "Al", "Al", "Al", "Al", "Ti", "Ti", "Ti", "Ti", "Ti", "Ti", "Ti", "Ti", "Ti", "Ti", "Al", "Al", "Al", "Al", "Al", "Al", "Al", "Al", "Al", "Al", "Ti", "Ti", "Ti", "Ti", "Ti", "Ti", "Ti", "Ti", "Ti", "Ti", "Al", "Al", "Al", "Al", "Al", "Al", "Al", "Al", "Al", "Al", "Ti", "Ti", "Ti", "Ti", "Ti", "Ti", "Ti", "Ti", "Ti", "Ti", "Al", "Al", "Al", "Al", "Al", "Al", "Al", "Al", "Al", "Al"], "positions_angstrom": [[-9.143, -3.412, 5.501], [-21.245, -8.366, 5.501], [-4.887, 3.45, 5.5], [-16.99, -1.504, 5.5], [-2.165, 1.704, 6.619], [-14.267, -3.25, 6.619], [-9.204, 1.975, 6.414], [-21.306, -2.979, 6.414], [-1.154, -0.43, 6.414], [-13.257, -5.385, 6.414], [-4.099, -1.662, 6.667], [-16.202, -6.616, 6.667], [-12.167, 0.79, 6.666], [-24.27, -4.164, 6.666], [-8.427, -0.256, 6.62], [-20.53, -5.211, 6.62], [-12.676, -0.862, 6.94], [-24.778, -5.816, 6.94], [-5.618, -0.837, 6.94], [-17.72, -5.791, 6.94], [-6.52, 1.701, 7.312], [-18.623, -3.254, 7.312], [-11.534, -3.302, 7.31], [-23.637, -8.256, 7.31], [-11.018, 1.032, 8.05], [-23.121, -3.922, 8.05], [-4.028, 1.285, 8.011], [-16.13, -3.669, 8.011], [-10.05, -1.262, 8.011], [-22.152, -6.216, 8.011], [-1.026, 2.49, 7.869], [-13.128, -2.465, 7.869], [-7.066, -0.016, 7.87], [-19.168, -4.97, 7.87], [-3.108, -1.03, 8.05], [-15.211, -5.984, 8.05], [-7.554, -1.738, 8.636], [-19.656, -6.692, 8.636], [-2.582, 3.373, 8.636], [-14.684, -1.581, 8.636], [-1.46, 0.888, 8.992], [-13.562, -4.066, 8.992], [-8.498, 0.82, 8.993], [-20.601, -4.134, 8.993], [-5.961, 0.223, 9.473], [-18.064, -4.731, 9.473], [-11.146, -4.558, 9.594], [-23.248, -9.512, 9.594], [-7.12, 2.866, 9.595], [-19.222, -2.089, 9.595], [-10.082, 1.654, 9.596], [-22.185, -3.3, 9.596], [-2.006, -0.817, 9.596], [-14.108, -5.771, 9.596], [-12.173, -1.861, 9.473], [-24.276, -6.816, 9.473], [-4.518, 2.408, 10.194], [-16.621, -2.546, 10.194], [-9.612, -2.408, 10.194], [-21.715, -7.362, 10.194], [-10.587, 0.061, 10.512], [-22.661, -4.893, 10.519], [-3.455, -0.006, 10.474], [-15.577, -4.966, 10.546], [-2.981, 4.377, 11.128], [-15.138, -0.593, 11.206], [-8.05, -0.428, 11.038], [-20.168, -5.369, 11.06], [-2.025, 2.068, 11.054], [-14.088, -2.847, 11.011], [-5.038, 0.806, 11.045], [-17.164, -4.141, 11.076], [-11.11, -1.646, 11.045], [-23.229, -6.6, 11.062], [-7.101, -2.734, 11.102], [-19.205, -7.677, 11.097], [-11.623, -3.349, 11.585], [-23.748, -8.3, 11.72], [-6.596, 1.625, 11.695], [-18.705, -3.302, 11.775], [-5.468, -0.827, 11.896], [-17.61, -5.744, 11.969], [-12.642, -0.912, 11.936], [-24.702, -5.785, 11.9], [-10.061, -1.409, 12.739], [-22.253, -6.402, 12.784], [-2.989, -1.203, 12.648], [-15.132, -6.1, 12.795], [-11.052, 1.22, 12.758], [-23.206, -3.736, 12.689], [-26.253, -5.001, 12.7], [-14.132, 0.106, 12.673], [-6.028, -2.497, 12.665], [-18.227, -7.438, 12.694], [-4.14, 1.388, 12.698], [-16.265, -3.547, 12.941], [-8.526, 0.754, 13.263], [-20.82, -4.207, 13.262], [-1.561, 0.841, 13.306], [-13.617, -3.767, 13.188], [-2.494, 3.265, 13.468], [-14.802, -1.329, 13.806], [-7.487, -1.638, 13.42], [-19.742, -6.576, 13.369], [-6.756, 2.776, 14.097], [-19.224, -2.191, 14.237], [-12.042, -2.019, 14.075], [-24.292, -7.102, 14.013], [-6.069, 0.386, 13.992], [-18.292, -4.598, 14.11], [-8.941, -0.807, 14.106], [-21.174, -5.774, 14.162], [-2.997, 1.632, 14.172], [-14.991, -3.161, 14.229], [-10.978, -4.199, 13.939], [-23.081, -9.364, 14.128], [-3.648, 0.061, 14.938], [-14.839, -4.751, 15.226], [-10.314, -0.059, 15.116], [-22.75, -5.316, 15.252], [-24.682, -4.372, 16.074], [-19.74, -2.42, 16.162], [-15.052, -0.823, 15.89], [-10.355, 1.32, 16.546], [-30.173, -6.658, 15.884], [-25.615, -1.881, 16.808], [-20.921, -0.029, 16.881], [-16.17, 1.691, 16.809], [-11.431, 3.823, 16.777], [-30.706, -4.037, 16.666], [-22.685, -2.219, 16.626], [-18.0, -0.344, 16.66], [-13.252, 1.504, 16.762], [-8.542, 3.589, 16.783], [-27.394, -4.04, 16.705], [-21.601, -4.64, 16.612], [-16.96, -2.815, 16.703], [-12.398, -0.974, 16.978], [-7.434, 1.107, 16.839], [-26.583, -6.679, 16.625], [-21.331, -3.126, 18.886], [-16.508, -1.165, 18.896], [-11.697, 0.763, 18.996], [-6.793, 2.824, 18.938], [-26.147, -5.082, 18.911], [-22.502, -0.705, 19.002], [-17.666, 1.236, 19.024], [-12.833, 3.193, 19.049], [-7.902, 5.254, 19.059], [-27.253, -2.63, 19.059], [-24.29, -2.893, 18.936], [-19.501, -0.947, 18.995], [-14.648, 0.976, 19.002], [-9.848, 2.992, 18.996], [-29.119, -4.865, 18.849], [-23.294, -5.332, 18.979], [-18.474, -3.382, 18.987], [-13.717, -1.532, 19.076], [-8.834, 0.529, 18.997], [-28.121, -7.341, 18.909], [-22.914, -3.787, 21.296], [-18.074, -1.805, 21.296], [-13.232, 0.176, 21.296], [-8.392, 2.158, 21.296], [-27.756, -5.769, 21.296], [-23.928, -1.31, 21.296], [-19.088, 0.672, 21.296], [-14.246, 2.653, 21.296], [-9.406, 4.635, 21.296], [-28.77, -3.292, 21.296], [-25.842, -3.539, 21.296], [-21.001, -1.558, 21.296], [-16.16, 0.424, 21.296], [-11.319, 2.406, 21.296], [-30.683, -5.521, 21.296], [-24.828, -6.016, 21.296], [-19.987, -4.035, 21.296], [-15.146, -2.053, 21.296], [-10.305, -0.071, 21.296], [-29.669, -7.998, 21.296], [-24.481, -4.428, 23.604], [-19.64, -2.447, 23.604], [-14.799, -0.465, 23.604], [-9.958, 1.517, 23.604], [-29.322, -6.41, 23.604], [-25.495, -1.951, 23.604], [-20.654, 0.03, 23.604], [-15.813, 2.012, 23.604], [-10.972, 3.994, 23.604], [-30.336, -3.933, 23.604], [-22.568, -2.199, 23.604], [-17.727, -0.217, 23.604], [-12.886, 1.764, 23.604], [-8.045, 3.746, 23.604], [-27.409, -4.181, 23.604], [-21.554, -4.676, 23.604], [-16.713, -2.694, 23.604], [-11.872, -0.713, 23.604], [-7.031, 1.269, 23.604], [-26.395, -6.658, 23.604]]}, "run_times": ["search of a film's placings with PET-MAD (200 atoms): 320 s on 16 vCPUs (AMD EPYC).", "r²SCAN+rVV10 relaxation of a slab, 6 runs (80 to 200 atoms): 47 to 1,405 s each on 16 vCPUs (AMD EPYC, Intel Xeon).", "r²SCAN+rVV10 levels of a slab (200 atoms): 120 s on 16 vCPUs (AMD EPYC)."]}